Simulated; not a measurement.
{"film": "organosilicate glass (SiCOH) with one methyl group to three Si", "guest": "Sb", "charge": "0", "method": "Plane-wave PAW DFT in our DFT code, at Γ, in fixed periodic cells with one added atom of the guest. Many starts were proposed by a learned potential, and r²SCAN found every structure here, with a cutoff of 330 eV, coarse grids and a held total spin. Energies are single points at those structures, with a free spin and the program's search for lower electronic states, in r²SCAN, r²SCAN+rVV10 and PBEsol at 570 eV, and in HSE06 and DD-PBE0 at 510 eV. (The cutoffs are smooth, and the program's warnings quote their upper ends, 10% higher.) Another method may prefer another site, spin or path than r²SCAN's. DD-PBE0 is PBE0 with 1/ε∞ of exact exchange, here 0.48. A full shell with a wide gap was tested for a magnetic state only in r²SCAN. There is no spin–orbit coupling, and no thermal or zero-point term. A cell's highest filled and lowest empty Kohn–Sham levels are given where they lie at the guest, shifted for its images, which can put them outside the gap.", "cells": "The film is modelled by 5 periodic cells, with no surface, which were chosen from 12 for a low energy and a wide gap. Each was built from chosen groups, with no dangling bond, by Wooten, Winer and Weaire's bond switching on our own rough springs, at a chosen 1.72 g/cm³, so its chemistry is assumed, and a deposited film has more defects. The learned potential PET-MAD-S 1.6 then relaxed each, with or without a brief anneal, and kept whichever of 60 or more local disturbances lowered it, and r²SCAN+rVV10 relaxed it to zero stress. This record uses 3 of them.", "check_against_measurements": "This film and charge haven't been checked. In the method's main check, which it missed, singly charged ions' barriers in SiO₂ and As₂Se₃ were about a quarter too low. Six looser comparisons were from 56% too low to 31% too high, and four disputed or doubtful measurements were missed by factors of 2 to 9.", "known_errors": "Cells' barriers scatter by a median 21% of their mean. A missed chain leaves a barrier too high, and a missed site too low. Searched twice as hard from another seed, 11 barriers under 2.8 eV moved by a mean of 7% (37% at worst). Higher ones are usually too high: 11 moved by a mean of 12% (39% at worst), mostly downwards. The RPA, at r²SCAN's structures, differed from 113 full shells' barriers by a mean of 4%, and VASP's r²SCAN from 14 barriers by 1%. In cells four times as large, 9 barriers at charge +1 moved by a mean of 1.4%, and 3 other saddles weren't found again. Real films have rarer and deeper traps, and other defects, than a few small cells do.", "film_alone": {"atoms_in_a_cell": {"Si": 30, "C": 10, "O": 55, "H": 30}, "density_g_per_cm3": 1.79, "r²SCAN_permittivity_at_Γ_as_a_median_of_three_cells": {"static": 3.27, "optical": 2.07}, "gap_at_Γ_eV": {"r²SCAN": 6.36, "r²SCAN+rVV10": 6.22, "PBEsol": 5.68, "HSE06": 7.25, "DD-PBE0": 10.12}}, "definitions": "A cell's barrier is the highest top on the lowest chain of hops found that takes the guest from its lowest site to a site at least 10 Å away, and counts from the lowest site. The search, in r²SCAN, pulled the guest from the low sites in many directions, ran elastic bands between some of them, converged the saddles that mattered, and relaxed to both sides of each. The other methods were run only at the first site and r²SCAN's one or two highest tops, so they can miss their own highest. It's that atom's own barrier, with no field and no other defect. The charge is the whole cell's, and the barrier has no correction for its images. The film's strain energy is that of its atoms as they stand, with the guest taken away, over the untouched film. Its lasting change compares the last site with the first, each emptied and relaxed. Two of the film's atoms count as bonded up to 0.33 Å over their covalent radii's sum, unless both are Si, Ge, B or P and they share two or more N, O or C neighbours. A bond is listed as broken or made only if their distance also changes by over 0.5 Å, and a metal's contacts with metals, Si or Ge aren't listed.", "this_charge's_mean_energy_over_the_stablest_at_mid-gap_eV": {"r²SCAN": 0.0, "HSE06": 0.0}, "mean_barrier_eV": {"r²SCAN": 2.22, "r²SCAN+rVV10": 2.21, "PBEsol": 2.03, "HSE06": 2.23, "DD-PBE0": 2.3}, "methods_spread_percent_of_r²SCAN's": 12, "methods_agree_on_the_cells'_order": true, "rates": {"about": "log₁₀ of the rate a second of such a move, from each method's mean barrier, with an assumed prefactor of 10¹³ a second, no field, and the film and the charge unchanged. An error of 0.2 eV is 1.5 powers of ten at 400 °C.", "100 °C": {"r²SCAN": -17.0, "r²SCAN+rVV10": -16.8, "PBEsol": -14.4, "HSE06": -17.1, "DD-PBE0": -18.1, "r²SCAN's_slowest_and_fastest_cells": [-18.4, -16.1]}, "400 °C": {"r²SCAN": -3.6, "r²SCAN+rVV10": -3.5, "PBEsol": -2.2, "HSE06": -3.7, "DD-PBE0": -4.2, "r²SCAN's_slowest_and_fastest_cells": [-4.4, -3.1]}}, "by_cell": {"cell 1": {"search": "5 paths that a learned potential proposed, 90 pulls (4 of them drawing together atoms of the film that had lost a bond) and 9 bands met 70 sites and 17 converged saddles, in 8,138 force calls, of which the last 3,718 gained little or nothing.", "barrier_eV": {"r²SCAN": 2.15, "r²SCAN+rVV10": 2.13, "PBEsol": 1.98, "HSE06": 2.17, "DD-PBE0": 2.25}, "r²SCAN": {"lowest_site": {"film's_bonds_changed": {"broken": {"Si–C": 1}}, "neighbours_Å": "C 2.17, Si 2.57", "guest's_Bader_charge_e": 0.38, "cell's_moment_μB": 1.0, "guest's_Hirshfeld_moment_μB": 0.83, "highest_filled_level": {"over_the_film's_valence_edge_eV": 2.38, "share_on_the_guest": 0.74}, "lowest_empty_level": {"over_the_film's_valence_edge_eV": 4.21, "share_on_the_guest": 0.69}, "film's_strain_energy_eV": 4.26, "atoms_within_3.6_Å_of_the_guest_xyz": "C -0.22 -0.25 -2.15; Si 2.35 0.99 -0.30; H -1.25 -0.54 -2.35; H 0.47 -1.02 -2.48; H 0.02 0.67 -2.67; H 1.46 0.21 2.77; O 3.02 0.26 -1.59; H -0.14 0.29 3.50; O 3.31 0.79 1.01; O 2.37 2.60 -0.58"}, "highest_top": {"distance_from_the_lowest_site_Å": 2.1, "film's_bonds_changed_since_then": {"made": {"Si–C": 1}}, "neighbours_Å": "Si 2.65", "guest's_Bader_charge_e": 0.12, "cell's_moment_μB": 1.0, "guest's_Hirshfeld_moment_μB": 0.85, "highest_filled_level": {"over_the_film's_valence_edge_eV": 3.02, "share_on_the_guest": 0.55}, "lowest_empty_level": {"over_the_film's_valence_edge_eV": 4.23, "share_on_the_guest": 0.67}, "film's_strain_energy_eV": 1.66, "atoms_within_3.6_Å_of_the_guest_xyz": "H -1.83 1.57 0.35; C -1.02 2.28 0.12; Si 1.04 2.44 -0.13; H 1.34 -0.48 2.61; O 1.67 2.15 -1.61; H -1.33 2.81 -0.78; H -0.96 2.94 0.99; O 1.20 -3.04 0.38; O 2.04 2.38 1.17; H 0.24 1.82 2.92; H -1.63 -2.65 1.56"}, "hops": [{"top_eV": 2.15, "neighbours_at_the_top_Å": "Si 2.65", "next_site_eV": 0.72, "neighbours_there_Å": "none (the nearest is H at 3.03)", "guest_moves_Å": 3.4, "film's_largest_move_Å": 3.5}, {"top_eV": 2.0, "neighbours_at_the_top_Å": "H 1.79", "next_site_eV": 0.11, "neighbours_there_Å": "H 1.72, C 2.19", "guest_moves_Å": 0.8, "film's_largest_move_Å": 2.8}, {"top_eV": 2.01, "neighbours_at_the_top_Å": "H 1.79", "next_site_eV": 0.57, "neighbours_there_Å": "none (the nearest is H at 3.01)", "guest_moves_Å": 4.4, "film's_largest_move_Å": 1.7, "lesser_sites_passed": 1}, {"top_eV": 2.07, "neighbours_at_the_top_Å": "O 2.26", "next_site_eV": 0.72, "neighbours_there_Å": "none (the nearest is H at 3.03)", "guest_moves_Å": 8.6, "film's_largest_move_Å": 1.3, "lesser_sites_passed": 2}, {"top_eV": 2.0, "neighbours_at_the_top_Å": "H 1.79", "next_site_eV": 0.11, "neighbours_there_Å": "H 1.72, C 2.19", "guest_moves_Å": 0.8, "film's_largest_move_Å": 2.8}, {"top_eV": 2.01, "neighbours_at_the_top_Å": "H 1.79", "next_site_eV": 0.57, "neighbours_there_Å": "none (the nearest is H at 3.01)", "guest_moves_Å": 4.4, "film's_largest_move_Å": 1.7, "lesser_sites_passed": 1}], "film's_bonds_changed_at_the_end": {"made": {"Si–C": 1}}, "lasting_change_in_the_film_eV": 0.0}}, "cell 2": {"search": "11 paths that a learned potential proposed, 136 pulls (8 of them drawing together atoms of the film that had lost a bond) and 9 bands met 110 sites and 20 converged saddles, in 9,368 force calls, of which the last 3,826 gained little or nothing.", "barrier_eV": {"r²SCAN": 2.18, "r²SCAN+rVV10": 2.17, "PBEsol": 1.98, "HSE06": 2.22, "DD-PBE0": 2.3}, "r²SCAN": {"lowest_site": {"film's_bonds_changed": {"broken": {"Si–C": 1}}, "neighbours_Å": "C 2.17, Si 2.56", "guest's_Bader_charge_e": 0.35, "cell's_moment_μB": 1.0, "guest's_Hirshfeld_moment_μB": 0.83, "highest_filled_level": {"over_the_film's_valence_edge_eV": 2.52, "share_on_the_guest": 0.75}, "lowest_empty_level": {"over_the_film's_valence_edge_eV": 4.36, "share_on_the_guest": 0.71}, "film's_strain_energy_eV": 4.24, "atoms_within_3.6_Å_of_the_guest_xyz": "C 2.08 0.04 -0.61; Si 0.46 1.03 2.30; H 2.18 -0.55 -1.52; H 2.37 1.07 -0.79; H 2.71 -0.38 0.17; H -2.38 0.10 -2.33; O 0.40 -0.15 3.43; O -0.67 2.15 2.64; O 1.92 1.75 2.39"}, "highest_top": {"distance_from_the_lowest_site_Å": 1.7, "film's_bonds_changed_since_then": {"made": {"Si–C": 1}}, "neighbours_Å": "Si 2.70", "guest's_Bader_charge_e": 0.08, "cell's_moment_μB": 1.0, "guest's_Hirshfeld_moment_μB": 0.87, "highest_filled_level": {"over_the_film's_valence_edge_eV": 3.14, "share_on_the_guest": 0.54}, "lowest_empty_level": {"over_the_film's_valence_edge_eV": 4.22, "share_on_the_guest": 0.71}, "film's_strain_energy_eV": 1.43, "atoms_within_3.6_Å_of_the_guest_xyz": "H 2.06 -0.28 -1.16; C 2.45 0.26 -0.29; Si 1.98 0.87 1.62; H 2.88 1.19 -0.67; O 1.18 2.25 1.95; H -0.76 -0.13 -3.11; H 3.21 -0.41 0.13; H -0.65 -2.23 2.41; O 1.93 -0.33 2.72; H -1.24 -0.70 3.08"}, "hops": [{"top_eV": 2.18, "neighbours_at_the_top_Å": "Si 2.70", "next_site_eV": 0.62, "neighbours_there_Å": "none (the nearest is H at 2.82)", "guest_moves_Å": 3.2, "film's_largest_move_Å": 3.0}, {"top_eV": 0.79, "neighbours_at_the_top_Å": "none (the nearest is H at 2.71)", "next_site_eV": 0.67, "neighbours_there_Å": "none (the nearest is H at 2.89)", "guest_moves_Å": 4.3, "film's_largest_move_Å": 0.7}, {"top_eV": 2.11, "neighbours_at_the_top_Å": "H 1.80", "next_site_eV": 0.2, "neighbours_there_Å": "H 1.71, C 2.18", "guest_moves_Å": 6.7, "film's_largest_move_Å": 2.3, "lesser_sites_passed": 3}, {"top_eV": 2.1, "neighbours_at_the_top_Å": "H 1.78", "next_site_eV": 0.53, "neighbours_there_Å": "none (the nearest is H at 2.87)", "guest_moves_Å": 6.9, "film's_largest_move_Å": 2.2, "lesser_sites_passed": 3}], "film's_bonds_changed_at_the_end": {"made": {"Si–C": 1}}, "lasting_change_in_the_film_eV": 0.0}}, "cell 3": {"search": "5 paths that a learned potential proposed, 123 pulls (9 of them drawing together atoms of the film that had lost a bond) and 8 bands met 83 sites and 22 converged saddles, in 8,581 force calls, of which the last 3,708 gained little or nothing.", "barrier_eV": {"r²SCAN": 2.32, "r²SCAN+rVV10": 2.32, "PBEsol": 2.12, "HSE06": 2.3, "DD-PBE0": 2.33}, "r²SCAN": {"lowest_site": {"film's_bonds_changed": {"broken": {"Si–C": 1}}, "neighbours_Å": "C 2.17, Si 2.57", "guest's_Bader_charge_e": 0.38, "cell's_moment_μB": 1.0, "guest's_Hirshfeld_moment_μB": 0.79, "highest_filled_level": {"over_the_film's_valence_edge_eV": 2.56, "share_on_the_guest": 0.69}, "lowest_empty_level": {"over_the_film's_valence_edge_eV": 4.34, "share_on_the_guest": 0.65}, "film's_strain_energy_eV": 4.3, "atoms_within_3.6_Å_of_the_guest_xyz": "C 1.44 1.55 0.45; Si 0.43 0.27 -2.52; H 1.16 2.46 -0.08; H 2.43 1.23 0.10; H 1.48 1.74 1.51; H -1.38 2.89 0.05; H -0.17 -2.71 -1.93; O -0.91 -0.20 -3.33; O 0.72 1.83 -2.93; O 1.67 -0.62 -3.09; H -3.21 -1.61 0.01"}, "highest_top": {"distance_from_the_lowest_site_Å": 0.8, "film's_bonds_changed_since_then": {"made": {"Si–C": 1}}, "neighbours_Å": "H 2.23, Si 2.83", "guest's_Bader_charge_e": 0.09, "cell's_moment_μB": 1.0, "guest's_Hirshfeld_moment_μB": 0.75, "highest_filled_level": {"over_the_film's_valence_edge_eV": 3.52, "share_on_the_guest": 0.61}, "lowest_empty_level": {"over_the_film's_valence_edge_eV": 4.37, "share_on_the_guest": 0.61}, "film's_strain_energy_eV": 1.23, "atoms_within_3.6_Å_of_the_guest_xyz": "H 1.86 1.20 0.28; C 1.69 1.63 -0.73; Si 0.99 0.95 -2.48; H -2.73 -1.00 -0.32; H -0.04 -2.04 -2.21; H 1.45 2.68 -0.58; O -0.46 0.53 -3.07; H 2.69 1.50 -1.16; H -1.71 -2.51 -1.93"}, "hops": [{"top_eV": 2.32, "neighbours_at_the_top_Å": "H 2.23, Si 2.83", "next_site_eV": 0.37, "neighbours_there_Å": "none (the nearest is O at 3.45)", "guest_moves_Å": 5.1, "film's_largest_move_Å": 2.9, "lesser_sites_passed": 3}, {"top_eV": 1.99, "neighbours_at_the_top_Å": "none (the nearest is H at 2.59)", "next_site_eV": 1.09, "neighbours_there_Å": "none (the nearest is H at 2.87)", "guest_moves_Å": 7.7, "film's_largest_move_Å": 1.9, "lesser_sites_passed": 2}, {"top_eV": 1.96, "neighbours_at_the_top_Å": "O 2.39", "next_site_eV": 1.89, "neighbours_there_Å": "O 2.33", "guest_moves_Å": 2.1, "film's_largest_move_Å": 0.8}], "film's_bonds_changed_at_the_end": {"made": {"Si–C": 1}}, "lasting_change_in_the_film_eV": 0.0}}}, "run_times": ["further relaxations at one charge, in r²SCAN at the searches' cutoff, in our DFT code, 3 runs (126 atoms): 159 to 211 s each on one H100.", "a stretch of the search for hops, in r²SCAN at the searches' cutoff, in our DFT code, 6 runs (126 atoms): 700 to 1,654 s each on one H100.", "searches for saddles and their ends with a learned potential, and not DFT, 6 runs (126 atoms): 294 to 646 s each on one shared H100.", "saddles from proposed paths, in r²SCAN at the searches' cutoff, in our DFT code, 3 runs (126 atoms): 275 to 642 s each on one H100.", "single points in r²SCAN, with the search for lower states, in our DFT code, 8 runs (125 to 126 atoms): 244 to 2,114 s each on 8 vCPUs (Intel Xeon).", "single points in r²SCAN, then r²SCAN+rVV10, then PBEsol, with the search for lower states, in our DFT code, 8 runs (126 atoms): 168 to 1,708 s each on 8 vCPUs (AMD EPYC, AMD EPYC 9755, Intel Xeon).", "single points in HSE06, then DD-PBE0, with the search for lower states, in our DFT code, 7 runs (126 atoms): 23 to 49 s each on one H100.", "relaxations of the film with the guest taken out, in r²SCAN at the searches' cutoff, in our DFT code, 3 runs (125 atoms): 234 to 531 s each on 4 vCPUs (AMD EPYC 9755, Intel Xeon).", "single points in HSE06, then DD-PBE0, with the search for lower states, in our DFT code (126 atoms): 514 s on 16 vCPUs (AMD EPYC)."]}